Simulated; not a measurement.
{"formula": "Y2Ru2Ge2C", "space_group": "C2/m", "property": "electric field gradients and quadrupole couplings", "method": {"name": "r²SCAN", "program": "dft", "known_error": "In our tests on 74 crystals, 83 quadrupole couplings of various elements lay typically 10% from the measured ones, and within 25% four times in five, though small ones can be far off."}, "notes": ["The gradients are for atoms at rest. Vzz is the tensor's principal value of largest size. A coupling is the size of eQVzz/h, for the isotope's tabulated quadrupole moment Q (Stone, IAEA, INDC(NDS)-0833, 2021)."], "caution": "Some of these results are doubtful; see the notes after them.", "values": {"sites": {"Y": {"Vzz_1e21_V_per_m2": 2.45, "asymmetry": 0.2}, "Ru": {"Vzz_1e21_V_per_m2": 2.31, "asymmetry": 0.43, "isotope": "101Ru", "quadrupole_coupling_size_MHz": 25.7, "highest_NQR_line_MHz": 7.45}, "Ge": {"Vzz_1e21_V_per_m2": 10.0, "asymmetry": 0.48, "Vzz_axis": "at 61° to its shortest bond (to Ru)", "isotope": "73Ge", "quadrupole_coupling_size_MHz": 47.6, "highest_NQR_line_MHz": 7.78}, "C": {"Vzz_1e21_V_per_m2": -3.38, "asymmetry": 0.33}}}, "structure": {"cell": {"a": 10.987, "b": 4.085, "c": 6.907, "beta": 127.93}, "sites": [["Y", "4i", 0.4389, 0, 0.7067], ["Ru", "4i", 0.1994, 0, 0.0944], ["Ge", "4i", 0.1568, 0, 0.6956], ["C", "2a", 0, 0, 0]], "relaxed_in": "r²SCAN", "starting_structure": "a calculated one from the Alexandria database"}, "ground_state": {"method": "r²SCAN", "program": "dft", "energy_above_hull_meV_per_atom": 0, "magnetic_order": "none"}, "notes_on_the_results": {"notes": ["By Löwdin's projections, Ge's p orbital along the axis of Vzz holds 0.90 electrons, and the two across it 1.06 each on average. These counts move charge from anions to cations, so they compare only between sites with like neighbours, and to about 0.03 electron. In our tests an imbalance of under 0.2 electron followed the gradient poorly.", "At Y, Ru and C, a coarser mesh of k-points may change the gradient by up to a quarter, or by 0.04 × 10²¹ V/m² where it is small."]}, "run_times": {"this_property": ["r²SCAN single point with electric field gradients, 2 runs (7 atoms): 15 s (1,728 k-points) and 28 s (3,200 k-points) on 16 vCPUs (AMD EPYC).", "r²SCAN single point (7 atoms, 720 k-points): 30 s on 4 vCPUs (AMD EPYC).", "Together these used 13 vCPU-minutes."]}}